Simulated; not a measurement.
{"formula": "SnGe3", "space_group": "P-4m2", "property": "optical response and colour of a metal", "method": {"name": "r²SCAN", "program": "dft", "known_error": "In our tests on 21 metals, its reflectance near 633 nm missed the measured one by 4 percentage points in the median, but by 19 to 28 in copper, TiN and AuAl₂, and in an earlier test by 38 in VN."}, "notes": ["The spectrum is that of independent particles, without local fields or spin–orbit coupling. The free electrons' damping isn't calculated, but taken as 0.1 eV. The transitions between bands are smeared by 0.1 eV, and their lifetimes, which would smooth peaks and dips, are left out.", "A reflectance is a flat surface's at normal incidence, and the colour is that of its mirror reflection in daylight. They and ε are means over polarisations. The film is free-standing and has that mean ε, and the sunlight is AM1.5G. The sphere is far smaller than the wavelength, and a value for a range is a mean over photon energy. The dip is the lowest clear local minimum from 390 to 750 nm, and its place is only rough.", "The remaining notes are on the crystal's structure and ground state.", "r²SCAN puts grey tin, the reference for Sn, about 0.1 eV per atom too far below white tin, the metal (against the real difference in Mehl et al., arXiv:2010.07168). So a metal's formation energy can be about 0.1 eV too high for each Sn atom, as our fit to measured intermetallics also finds, with a wide scatter. That changes its energy above the hull only where elemental Sn is a competing phase."], "caution": "Some of these results are doubtful; see the notes after them.", "values": {"unscreened_plasma_energy_of_free_electrons_eV": null, "polarisation_of_plasmon_and_onset": "none, as they are those of the mean ε", "lowest_plasmon_eV": null, "interband_onset_eV": null, "reflectance_percent": {"450 nm": 45, "550 nm": 42, "633 nm": 43, "650 nm": 43}, "permittivity_at_633_nm": {"ε1": 14, "ε2": 14}, "dip_in_reflectance": {"wavelength_nm": 510, "reflectance_percent": 42}, "interband_ε2": {"0.5 eV": 3.7, "0.75 eV": 5.1, "1 eV": 5.7, "1.25 eV": 9.7, "1.5 eV": 15, "2 eV": 14, "3 eV": 18, "5 eV": 11}, "colour_CIELAB": {"L*": 71, "a*": 2, "b*": -3, "C*": 3}, "sunlight_absorbed_by_an_opaque_piece_percent": 56, "daylight_through_a_10_nm_film_percent": 29, "width_of_hyperbolic_range_eV": 0.0, "absorption_of_a_small_sphere_in_water_um2_per_um3": {"400 to 700 nm": 7.3, "700 to 1350 nm": 2.4}, "mean_interband_ε2_from_800_to_2500_nm": 7.7}, "structure": {"cell": {"a": 4.17, "c": 5.929}, "sites": [["Sn", "1a", 0, 0, 0], ["Ge", "1c", 0.5, 0.5, 0.5], ["Ge", "2g", 0, 0.5, 0.2675]], "relaxed_in": "r²SCAN", "starting_structure": "an ordered model of a disordered alloy, made by putting other elements into a structure from the Materials Project or the Crystallography Open Database and relaxing it with the learned potential PET-OMat"}, "ground_state": {"method": "r²SCAN", "program": "dft", "energy_above_hull_meV_per_atom": 48, "magnetic_order": "none"}, "notes_on_the_results": {"notes": ["In this method it is a semimetal, whose few free carriers depend on how the Fermi level is smeared. Their plasma energy comes out about 0.7 eV, which is too rough to count as a value, and the plasmon gets none either.", "Up to 8 eV, the mean ε₂ of the transitions between bands has a local peak of 30 at 3.8 eV. It is already over 1 at 0.3 eV, the lowest energy that is looked at, so no onset is given.", "The absorption of a small sphere of it in water has no strong, clear peak between 0.5 and 5 eV, but rises to 43 μm² per μm³ by 5 eV. The sphere's plasmon needs ε₁ near −3.5 and a small ε₂.", "From 3.80 eV to 3.86 eV, ε₁ is negative for one polarisation and positive for another. But to count as hyperbolic it has to be larger in size than ε₂ in both, and no such range is 0.05 eV wide. Within that stretch it comes nearest at 3.84 eV, where ε is −2.3 + 28i across c and 2.8 + 33i along c.", "The remaining notes are on the crystal's structure and ground state.", "The ground state's bands, in r²SCAN, touch or overlap only slightly, and that functional can close a real gap."]}, "run_times": {"this_property": ["r²SCAN single point with independent-particle optics (4 atoms, 576 k-points, 30 empty bands): 2.8 min on 4 vCPUs (AMD EPYC)."]}}